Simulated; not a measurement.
{"formula": "Rb2FeGaSe4", "space_group": "Fddd", "property": "magnetic ground state among collinear orders", "method": {"name": "r²SCAN+rVV10", "program": "dft", "known_error": "On insulators without a U in our tests, it told rightly whether a magnet has a net moment or is an antiferromagnet in 124 of 135, missed measured ordered moments by 0.4 μB on average, and gave an order to 9 of 22 that really have none. Its competing phases and elements may have used any of our builds. Put on one zero, their energies agreed within 0.13 meV per atom in nine of ten, but about one magnetic run in fifty ended in another state."}, "notes": ["The moments are spins alone, and a site's is that within a sphere whose radius is about 0.4 of its atom's shortest bond.", "Without a U, the gap in r²SCAN+rVV10 of a compound with moments on an open d shell can be several times too narrow."], "caution": "Some of these results are doubtful; see the notes after them.", "values": {"magnetic_order": "antiferromagnetic", "kind_of_order_is_decided_in_this_method": true, "net_moment_μB_per_formula_unit": 0.0, "site_moments_μB": {"Fe": [3.59, -3.59], "Se": [0.12, -0.12]}, "list_of_orders": [{"order": "the ground state's order (spins opposed in all of the Fe–Fe pairs at 5.91 Å, 1/4 at 7.11 Å and half at 7.43 Å)", "energy_meV_per_magnetic_atom": -46}, {"order": "spins opposed in none of the Fe–Fe pairs at 5.91 Å, all at 7.11 Å and none at 7.43 Å", "energy_meV_per_magnetic_atom": -35}, {"order": "spins opposed in all of the Fe–Fe pairs at 5.91 Å, 3/4 at 7.11 Å and half at 7.43 Å", "energy_meV_per_magnetic_atom": -30}, {"order": "spins opposed in none of the Fe–Fe pairs at 5.91 Å, half at 7.11 Å and all at 7.43 Å", "energy_meV_per_magnetic_atom": -28}, {"order": "parallel spins", "energy_meV_per_magnetic_atom": 0}]}, "structure": {"origin_choice": 2, "cell": {"a": 5.93, "b": 13.592, "c": 24.113}, "sites": [["Rb", "16g", 0.125, 0.125, 0.3052], ["Fe", "8a", 0.125, 0.125, 0.125], ["Ga", "8b", 0.125, 0.125, 0.625], ["Se", "32h", 0.1238, 0.2761, 0.4303]], "relaxed_in": "r²SCAN+rVV10", "starting_structure": "a calculated one from the Alexandria database"}, "ground_state": {"method": "r²SCAN+rVV10", "program": "dft", "energy_above_hull_meV_per_atom": 68}, "notes_on_the_results": {"notes": ["By their coarse meshes of k-points, the list's energies can be several meV off.", "Spins are opposed in all of the Fe–Fe pairs at 5.93 Å and in 1/4 at 7.08 Å. The spins form (111) layers 1.3 to 4.0 Å apart, two up and two down.", "This is the lowest state found from seven collinear starts. The list's distances and energies, per Fe, are from rougher runs with fewer k-points, on the structure relaxed from parallel spins. With the two compared states relaxed and with the full k-points, this state lies 48 meV per Fe below parallel spins. The list leaves out further states, from −18.0 up.", "By our own fit to the orders' energies, the couplings compete. So a non-collinear order, which this search leaves out, is likely to be lower.", "In its magnetic order, a distortion shifts atoms by up to 0.02 Å, which is averaged out in the structure that is given."]}}